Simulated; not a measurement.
{"formula": "Lu3U2O10", "space_group": "C2/m", "property": "effective masses", "method": {"name": "r²SCAN+U without spin–orbit coupling or phonons, as the bare bands' conductivity masses, averaged over each edge's carriers at 300 K", "program": "The DFT code and BoltzTraP2 26.3.1"}, "notes": ["A carrier's mass is the harmonic mean over directions.", "The distance to the next band is the least at one k-point, among the states within 0.1 eV of the edge.", "A density-of-states mass is that of one band with both spins which would hold as many carriers.", "r²SCAN puts lutetium's filled 4f level too high, so it may form the valence top here or mix into it, where a real crystal's doesn't.", "The moments are held in their order, which a real crystal may have lost at 300 K. Another order, even of nearly the same energy, can halve or double a heavy mass.", "Values are capped at 50 mₑ. A heavier mass is only rough, and the interpolation's noise can make it far too light.", "These masses can depend strongly on the U, and with the same U two codes differed by a quarter in one of our tests. Real carriers in such a crystal may hop as small polarons, which are left out.", "In reality an actinide's 5f bands are much changed by spin–orbit coupling and by correlation, which are left out, so the figures for any edge that is made of them are only a rough guide.", "Coordinates of k are in the reciprocal axes of the conventional cell.", "The remaining notes are on the crystal's structure and ground state.", "The ground state's moments on uranium are the spins alone, without the orbital moments that spin–orbit coupling brings. The real moments on uranium, and their order, may be quite different, or they may vanish.", "In our tests on UO₂, CeO₂ and CeF₃, the gap in r²SCAN+U was about 1 to 3 eV too narrow (against the measured gaps in Chen and Kaltsoyannis, J. Phys. Chem. C 126, 11426, 2022; Lukens et al., Chemical Science, 2023; and Itoh et al., Journal of Luminescence, 2009).", "r²SCAN+U can choose the wrong magnetic order, or give one to a crystal that really has none."], "caution": "Some of these results are doubtful; see the notes after them.", "structure": {"cell": {"a": 11.578, "b": 5.27, "c": 8.234, "beta": 133.35}, "sites": [["Lu", "2a", 0, 0, 0], ["Lu", "4i", 0.3964, 0, 0.596], ["U", "4i", 0.1987, 0, 0.795], ["O", "4h", 0, 0.2386, 0.5], ["O", "8j", 0.1031, 0.2499, 0.8942], ["O", "8j", 0.2026, 0.2547, 0.2933]], "relaxed_in": "r²SCAN+U (U = 1 eV on uranium)", "starting_structure": "a guess, made by putting other elements into another crystal's structure, and relaxing or resizing it with learned potentials"}, "values": {"electron_mass_mₑ": 2.6, "electron_masses_by_direction_mₑ": {"at 2° from the normal to the ab plane": 1.4, "along b": 2.4, "at 2° from a": "over 50"}, "electron_density_of_states_mass_mₑ": 3.4, "effective_density_of_conduction_states_at_300_K_per_cm3": 1.5e+20, "conduction_bottom_at": "zone-boundary point k = (1, 0, 0)", "distance_to_the_next_conduction_band_of_its_spin_eV": 0.55, "distance_to_the_conduction_bottom_of_the_other_spin_eV": 0.94, "hole_mass_mₑ": 8.5, "hole_masses_by_direction_mₑ": {"at 3° from the normal to the ab plane": 4.5, "along b": 8.1, "at 3° from a": "over 50"}, "hole_density_of_states_mass_mₑ": 12, "effective_density_of_valence_states_at_300_K_per_cm3": 1e+21, "valence_top_at": "zone-boundary point k = (0.5, 0.5, 0)", "distance_to_the_next_valence_band_of_its_spin_eV": 1.03, "distance_to_the_valence_top_of_the_other_spin_eV": 1.02}, "ground_state": {"method": "r²SCAN+U", "program": "dft", "energy_above_hull_meV_per_atom": 18, "magnetic_order": "ferromagnetic", "kind_of_order_is_decided_in_this_method": false}, "notes_on_the_results": {"notes": ["Electrons, whose edge lies at the zone-boundary point k = (1, 0, 0): 1.36 mₑ at 2° from the normal to the ab plane, 2.43 along b and 280 at 2° from a, with a harmonic mean of 2.61. Their density-of-states mass, that of one band with both spins which would hold as many carriers as all their valleys do, is 3.37 mₑ. At the edge's own wavevector, the next band of its spin lies 0.86 eV higher. Among the states within 0.1 eV of the edge, that vertical distance falls to about 0.55 eV. The other spin's edge lies about 0.94 eV higher.", "Holes, whose edge lies at the zone-boundary point k = (0.5, 0.5, 0): 4.45 mₑ at 3° from the normal to the ab plane, 8.07 along b and 290 at 3° from a, with a harmonic mean of 8.52. Their density-of-states mass, that of one band with both spins which would hold as many carriers as all their valleys do, is 11.9 mₑ. At the edge's own wavevector, the next band of its spin lies 1.66 eV lower. Among the states within 0.1 eV of the edge, that vertical distance falls to about 1.03 eV. The other spin's edge lies about 1.02 eV lower.", "HSE06 puts the valence top at zone-boundary point k = (0.5, 0.5, −0.5), so the holes' masses may differ from these.", "The gap of these bands, 0.37 eV, is well under HSE06's, 1.61, so their edges may be other states than the real ones, or have other shapes.", "The remaining notes are on the crystal's structure and ground state.", "The magnetic order is undecided, since the lowest states are too close to rank with confidence."], "on_the_method": {"known_error": "We have no test on magnets or on bands as narrow as its holes', whose masses depend strongly on the functional and the U, and whose real carriers often hop as small polarons."}}, "run_times": {"this_property": ["r²SCAN+U single point with band energies, 6 runs (15 atoms, 256 k-points, spin-polarised): from 66 s (bands at 82 k-points) to 93 s (bands at 320 k-points) on 16 vCPUs, summing to 8.1 min.", "BoltzTraP2, band interpolation and Boltzmann transport (15 atoms, 2 bands, 614 irreducible k-points): 5 s on 4 vCPUs (AMD EPYC).", "Together these used 2.2 vCPU-hours."]}}